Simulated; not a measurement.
{"formula": "Y3Al", "space_group": "Immm", "property": "magnetic ground state among collinear orders", "method": {"name": "r²SCAN", "program": "dft", "known_error": "On metals with no moment on V to Ni or in an f shell in our tests, it told rightly whether a magnet has a net moment or is an antiferromagnet in 4 of 7, gave moments to 7 of 18 that have no magnetic order, and made weak magnets' moments several times too large. Its competing phases and elements may have used any of our builds. Put on one zero, their energies agreed within 0.13 meV per atom in nine of ten, but about one magnetic run in fifty ended in another state."}, "values": {"magnetic_order": "none", "kind_of_order_is_decided_in_this_method": true, "net_moment_μB_per_formula_unit": 0.0}, "structure": {"cell": {"a": 3.793, "b": 5.263, "c": 11.372}, "sites": [["Y", "2a", 0, 0, 0], ["Y", "4j", 0.5, 0, 0.2855], ["Al", "2c", 0.5, 0.5, 0]], "relaxed_in": "r²SCAN", "starting_structure": "a calculated one from the Alexandria database"}, "ground_state": {"method": "r²SCAN", "program": "dft", "energy_above_hull_meV_per_atom": 34}, "notes_on_the_results": {"notes": ["No lower state came from starting with parallel or opposed spins."]}}